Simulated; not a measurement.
{"formula": "C16H16", "space_group": "P2_1/c", "property": "refractive index and optical absorption", "method": {"name": "r²SCAN+rVV10 by independent particles, moved to HSE06's gap, without excitons, local fields, phonons or spin–orbit coupling", "program": "dft", "known_error": "In our tests on three crystals of molecules or rare-gas atoms the refractive index was 6 to 9% too high, partly because their relaxed cells are denser than the measured ones."}, "notes": ["Local fields, which are strong in a molecule or a molecular ion, would lower the index most along its bonds, and can halve the birefringence.", "The onsets rest on HSE06's gap, which is too narrow in such crystals, and leave out excitons, which lower a real edge and so take back much of that error, or reverse it. In our two tests, that gap lay 0.3 and 0.4 eV above the measured edge of absorption.", "Coordinates of k are in the reciprocal axes of the conventional cell.", "The remaining notes are on the crystal's structure and ground state.", "In a crystal of molecules, the gap in r²SCAN+rVV10 was typically 35 to 45% narrower than by G₀W₀ in our tests."], "caution": "The crystal's structure or ground state is in some doubt; see the notes after the results.", "values": {"refractive_index_at_long_wavelengths": 1.85, "electronic_permittivity": 3.43, "refractive_index_at_589_nm": 1.93, "refractive_index_at_589_nm_by_polarisation": {"at 43° from a": 1.61, "at 39° from c": 2.04, "along b": 2.1}, "birefringence_at_long_wavelengths": 0.404, "birefringence_at_589_nm": 0.485, "abbe_number": 14, "onset_of_direct_absorption_at_1_per_μm_eV": 3.27, "onset_above_band_gap_eV": 0.01, "onset_of_direct_absorption_at_10_per_μm_eV": 3.56, "direct_absorption_at_589_nm_per_μm": 0, "efficiency_of_an_ideal_solar_cell_0.5_μm_thick_by_direct_absorption_percent": 2.4}, "structure": {"cell": {"a": 4.729, "b": 12.163, "c": 9.144, "beta": 94.18}, "sites": [["C", "4e", 0.0901, 0.2032, 0.4882], ["C", "4e", 0.0893, 0.6877, 0.8976], ["C", "4e", 0.0926, 0.0079, 0.4422], ["C", "4e", 0.1805, 0.5844, 0.8609], ["C", "4e", 0.1845, 0.1159, 0.4095], ["C", "4e", 0.3362, 0.0465, 0.1706], ["C", "4e", 0.3697, 0.5681, 0.7371], ["C", "4e", 0.3835, 0.1323, 0.2911], ["H", "4e", 0.1222, 0.0555, 0.1167], ["H", "4e", 0.1589, 0.2143, 0.9619], ["H", "4e", 0.1548, 0.7583, 0.8355], ["H", "4e", 0.325, 0.6321, 0.6545], ["H", "4e", 0.3603, 0.2155, 0.2473], ["H", "4e", 0.3976, 0.6251, 0.1611], ["H", "4e", 0.4084, 0.0792, 0.7212], ["H", "4e", 0.4868, 0.059, 0.087]], "relaxed_in": "r²SCAN+rVV10", "starting_structure": "a measured one from the Crystallography Open Database"}, "ground_state": {"method": "r²SCAN+rVV10", "program": "dft", "energy_above_hull_meV_per_atom": 90, "magnetic_order": "none"}, "notes_on_the_results": {"notes": ["Every transition is moved up by 0.63 eV, which makes the least direct gap 3.26 eV, as in HSE06. That is also its band gap.", "The transition across r²SCAN+rVV10's least direct gap, at the zone-boundary point k = (0.5, 0, 0), is weak: its Kane energy 2|p|²/m is 0.76 eV, as a mean over polarisations. The first transition at that point whose mean Kane energy is 1 eV or more lies 0.82 eV higher.", "Some polarisation reaches 1 per μm at 3.26 eV, and at 4.45 eV all of them do, a spread of 1.19 eV. The first polarisation lies at 39° from a and the last at 35° from a, 75° apart.", "Up to 10 eV, the mean ε₂, smoothed by 0.1 eV, has 5 peaks, of which the lowest in energy and the most prominent are 4.0 at 4.6 eV, 5.2 at 5.1 eV, 2.5 at 6.9 eV and 0.60 at 7.6 eV.", "The remaining notes are on the crystal's structure and ground state.", "Its volume ends 7% smaller than in the measured structure from which it began. The calculation leaves out thermal and zero-point expansion.", "Another structure of this formula, one from the Materials Project in space group P-3m1, whose strongest bonds, judged by their lengths, form layers, lies 50 meV per atom below the crystal."]}, "run_times": {"this_property": ["HSE06 single point with band energies (64 atoms, 20 k-points, bands at 6 k-points): 25 s on 32 vCPUs (Intel Xeon).", "r²SCAN+rVV10 single point with independent-particle optics (64 atoms, 36 k-points, 18-point k-mesh for the optics, 219 bands, k·p interpolation between the k-points): 49 s on 16 vCPUs (Intel Xeon).", "r²SCAN+rVV10 single point with independent-particle optics (64 atoms, 36 k-points, 1 k-point for the optics, 85 empty bands): 49 s on 16 vCPUs (Intel Xeon).", "Together these used 39 vCPU-minutes."]}}